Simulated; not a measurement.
{"material": "Im-3m Ta(110) on I4/mcm CuAl₂(110)", "family": "joints between two conductors", "design": {"substrate": "CuAl2", "film": "Ta", "fit": 1}, "method": "One abrupt interface between two stoichiometric slabs in vacuum, at 0 K, with the film strained to the substrate. Indices are on the axes of each space group's standard setting. Each crystal was relaxed beforehand in r²SCAN+rVV10 in VASP. The learned potential PET-MAD ranked its faces and endings, and with D3 chose the arrangement, and but for magnetic metals and some other magnets set the film's thinning and inner displacements and each slab's far face, which DFT holds as they are. r²SCAN+rVV10 in our DFT code (PAW, 480 eV, dipole correction) relaxed up to 6 Å on each side of the interface, and the same atoms of each slab alone, for up to three pairs of endings. The values are those of the pair with the highest work of separation less the cost of its two cuts, which is the potential's less what the bare slabs gain in DFT.", "check_against_measurements": {"summary": "The works were compared with published values for 30 pairs. The 6 pairs of solid elements, whose values rest on estimated surface energies, were 0.27 J/m² off (root mean square), but the 24 of a metal on a carbide, nitride or boride, mostly measured as liquid drops and then raised by 28% (the median by which the solid metals' calculated surface energies exceed their liquids' measured surface tensions), were 1.3 J/m² too high on average, and their differences hardly beat predicting none (1.15 against 1.26 J/m²). The work functions of 41 faces, nearly all of elements, were 0.31 eV off, and 0.11 eV too low on average. Works between other compounds, and the distance, are unchecked. About a fifth of the library was added after this comparison: most of its magnets, ordered alloys and semimetals, every crystal of over 24 atoms, and those with Pr, Nd or a noble gas.", "properties": {"work of separation": {"bar": "missed, with an error in a change of 1.18 J/m², against a bar of 0.45 and 1.44 for predicting no change", "least_change_taken_as_resolved": "1.45 J/m²"}, "contact potential": {"bar": "missed, with an error in a change of 0.41 eV, against a bar of 0.30 and 0.82 for predicting no change", "least_change_taken_as_resolved": "0.45 eV"}}}, "warnings": ["Nothing tests how far the two crystals would react in time, or whether this interface could be grown. Other faces, endings or oxygen contents can give very different values."], "caution": "Some of these results are doubtful; see the notes after them.", "substrate": {"formula": "CuAl2", "space_group": "I4/mcm", "lattice_lengths_A": [5.99, 5.99, 4.791], "face": "(110)", "cells_in_the_ending": 1, "outer_planes_before_relaxing": "Al₂, Al at 1.3 Å, Cu₂ at 2.1 Å, Al at 2.9 Å", "on_the_relaxed_bare_face": "each element's outermost atom lies at a depth of 0.0 Å for Al and 2.1 Å for Cu", "bare_work_function_eV": 4.52}, "film": {"formula": "Ta", "space_group": "Im-3m", "lattice_lengths_A": [3.294, 3.294, 3.294], "face": "(110)", "cells_in_the_ending": 1, "outer_planes_before_relaxing": "Ta, Ta at 2.3 Å", "note": "The lattice lengths are the unstrained crystal's, and the bare levels the strained film's.", "bare_work_function_eV": 5.05}, "fit": "11 cells of Ta(110) on 4 of CuAl₂(110), with [1-15] along [1-13], in 81.2 Å² and 127 atoms; the film is strained by +0.4% and −4.2% in the plane and +2.4% along its normal", "values": {"work_of_separation_J_per_m2": 3.82, "shortest_distance_across_A": 2.67, "contact_potential_eV": 0.54}, "standard_errors": {}, "definitions": {"work_of_separation_J_per_m2": "The energy to part the interface into two relaxed slabs, with the film still strained.", "shortest_distance_across_A": "The shortest distance between an atom of the substrate and one of the film.", "contact_potential_eV": "The film's work function less the substrate's, on the bare faces that join."}, "search": ["the learned potential PET-MAD, with D3's dispersion, relaxed 32 placings of 2 pairs of endings, and has a work of separation of 4.03 J/m² for this one", "CuAl₂ ends, before relaxing and in one cell of its face, in Al₂, Al at 1.3 Å, Cu₂ at 2.1 Å, Al at 2.9 Å"], "other_endings": ["in the same DFT with CuAl₂ ending in Al, Cu₂ at 0.8 Å, Al at 1.5 Å, Al₂ at 2.9 Å, which ranks 0.36 J/m² behind: contact potential +0.59 eV and work of separation 3.45 J/m², with a bare work function of 4.46 eV for CuAl₂ and Ta–Al nearest across (its joined cell's furthest atom, of Al, moved 0.56 Å)"], "bonding": "shortest distance across 2.67 Å (Ta–Al, the film's atom first); contacts within 1.17 times their covalent radii and 0.7 Å of both atoms' shortest: Ta–Al 43.1 per nm² at 2.67–3.35 Å", "structure": {"cell_A": [[7.187, 4.236, 0.0], [-4.791, 8.471, 0.0], [0.0, 0.0, 35.84]], "symbols": "Al Cu Cu Al Al Al Al Cu Cu Al Al Al Al Cu Cu Al Al Al Al Cu Cu Al Al Al Al Cu Cu Al Al Al Al Cu Cu Al Al Al Al Cu Cu Al Al Al Al Cu Cu Al Al Al Al Cu Cu Al Al Al Al Cu Cu Al Al Al Al Cu Cu Al Al Al Al Cu Cu Al Al Al Ta Ta Ta Ta Ta Ta Ta Ta Ta Ta Ta Ta Ta Ta Ta Ta Ta Ta Ta Ta Ta Ta Ta Ta Ta Ta Ta Ta Ta Ta Ta Ta Ta Ta Ta Ta Ta Ta Ta Ta Ta Ta Ta Ta Ta Ta Ta Ta Ta Ta Ta Ta Ta Ta Ta", "substrate_atoms": 72, "positions_from_the_learned_potential_A": [[2.39, 6.36, 6.67], [1.2, 8.47, 7.11], [3.59, 8.47, 7.11], [-0.0, 6.35, 7.82], [2.39, 7.72, 9.21], [2.39, 4.99, 9.21], [0.0, 6.35, 10.55], [3.59, 8.47, 11.3], [1.2, 8.47, 11.3], [2.4, 6.35, 12.07], [0.06, 7.81, 13.38], [-0.01, 5.07, 13.4], [1.87, 6.59, 15.09], [1.27, 9.14, 15.5], [3.53, 8.48, 15.35], [1.64, 5.39, 17.6], [3.56, 7.63, 17.61], [4.36, 4.86, 17.68], [-2.4, 6.36, 6.67], [-3.59, 8.47, 7.11], [-1.2, 8.47, 7.11], [2.4, 10.59, 7.82], [-2.4, 7.72, 9.21], [-2.4, 4.99, 9.21], [2.4, 10.59, 10.55], [-1.2, 8.47, 11.3], [-3.59, 8.47, 11.3], [-2.4, 6.35, 12.07], [2.37, 11.95, 13.42], [2.45, 9.31, 13.31], [-2.36, 6.29, 14.74], [-3.59, 8.24, 15.56], [-1.03, 8.28, 15.49], [3.13, 10.37, 17.24], [-2.14, 8.51, 17.61], [-1.17, 5.82, 17.38], [-0.0, 10.59, 6.67], [3.59, 4.24, 7.11], [5.99, 4.24, 7.11], [2.4, 2.12, 7.82], [4.79, 3.49, 9.21], [-0.0, 9.23, 9.21], [2.4, 2.12, 10.55], [5.99, 4.24, 11.3], [3.59, 4.24, 11.3], [0.0, 10.59, 12.07], [2.28, 3.42, 13.4], [-2.42, 9.12, 13.48], [-0.46, 10.65, 14.7], [3.37, 4.31, 15.5], [5.85, 4.06, 15.53], [2.27, 2.76, 17.37], [0.32, 10.71, 17.39], [0.7, 7.95, 17.53], [-0.0, 2.12, 6.67], [-1.2, 4.24, 7.11], [1.2, 4.24, 7.11], [4.79, 6.35, 7.82], [-0.0, 3.49, 9.21], [-0.0, 0.75, 9.21], [4.79, 6.35, 10.55], [1.2, 4.24, 11.3], [-1.2, 4.24, 11.3], [0.0, 2.12, 12.07], [4.78, 7.68, 13.29], [4.75, 4.87, 13.37], [0.17, 1.94, 14.89], [-1.27, 4.18, 15.37], [1.04, 4.2, 15.53], [4.7, 6.35, 15.56], [-0.59, 3.15, 17.51], [-0.09, 0.4, 17.58], [-1.22, 9.94, 29.17], [-2.31, 8.78, 26.9], [-1.22, 9.94, 24.49], [-2.3, 8.78, 22.09], [-1.18, 9.97, 19.67], [0.74, 1.85, 29.17], [-0.35, 0.7, 26.9], [0.74, 1.85, 24.49], [-0.33, 0.7, 22.1], [0.8, 1.87, 19.67], [-0.57, 7.24, 29.17], [-1.66, 6.09, 26.9], [-0.57, 7.25, 24.49], [-1.67, 6.09, 22.1], [-0.63, 7.24, 19.77], [-3.4, 7.63, 29.17], [2.7, 10.71, 26.9], [-3.4, 7.63, 24.49], [2.69, 10.7, 22.09], [-3.46, 7.59, 19.75], [5.75, 3.78, 29.17], [-0.13, 11.1, 26.9], [5.75, 3.78, 24.49], [-0.14, 11.09, 22.11], [5.73, 3.74, 19.79], [0.09, 4.55, 29.17], [-1.0, 3.39, 26.9], [0.09, 4.55, 24.49], [-1.0, 3.39, 22.1], [0.09, 4.57, 19.76], [-2.74, 4.93, 29.17], [3.35, 8.01, 26.9], [-2.74, 4.94, 24.49], [3.37, 8.03, 22.1], [-2.71, 4.94, 19.67], [1.61, 9.55, 29.17], [0.52, 8.4, 26.9], [1.61, 9.56, 24.49], [0.53, 8.41, 22.09], [1.65, 9.53, 19.64], [5.1, 6.47, 29.17], [4.01, 5.32, 26.9], [5.1, 6.48, 24.49], [4.02, 5.33, 22.13], [5.14, 6.47, 19.73], [2.26, 6.86, 29.17], [1.18, 5.7, 26.9], [2.26, 6.86, 24.49], [1.17, 5.71, 22.13], [2.23, 6.86, 19.8], [2.92, 4.16, 29.17], [1.83, 3.01, 26.9], [2.92, 4.17, 24.49], [1.82, 3.0, 22.12], [2.9, 4.16, 19.82]], "relaxed_positions_A": [[2.39, 6.36, 6.67], [1.2, 8.47, 7.11], [3.59, 8.47, 7.11], [-0.0, 6.35, 7.82], [2.39, 7.72, 9.21], [2.39, 4.99, 9.21], [0.0, 6.35, 10.55], [3.59, 8.47, 11.3], [1.2, 8.47, 11.3], [2.4, 6.35, 12.07], [0.02, 7.8, 13.41], [0.01, 5.05, 13.41], [1.9, 6.6, 15.13], [1.3, 9.15, 15.57], [3.56, 8.53, 15.38], [1.6, 5.4, 17.61], [3.51, 7.64, 17.63], [4.33, 4.87, 17.72], [-2.4, 6.36, 6.67], [-3.59, 8.47, 7.11], [-1.2, 8.47, 7.11], [2.4, 10.59, 7.82], [-2.4, 7.72, 9.21], [-2.4, 4.99, 9.21], [2.4, 10.59, 10.55], [-1.2, 8.47, 11.3], [-3.59, 8.47, 11.3], [-2.4, 6.35, 12.07], [2.37, 11.94, 13.46], [2.43, 9.29, 13.34], [-2.33, 6.35, 14.76], [-3.58, 8.29, 15.6], [-1.02, 8.34, 15.55], [3.06, 10.41, 17.22], [-2.15, 8.54, 17.64], [-1.22, 5.86, 17.38], [-0.0, 10.59, 6.67], [3.59, 4.24, 7.11], [5.99, 4.24, 7.11], [2.4, 2.12, 7.82], [4.79, 3.49, 9.21], [-0.0, 9.23, 9.21], [2.4, 2.12, 10.55], [5.99, 4.24, 11.3], [3.59, 4.24, 11.3], [0.0, 10.59, 12.07], [2.29, 3.42, 13.42], [-2.42, 9.14, 13.49], [-0.38, 10.64, 14.67], [3.4, 4.26, 15.55], [5.86, 4.04, 15.59], [2.2, 2.76, 17.43], [0.23, 10.67, 17.38], [0.67, 7.94, 17.56], [-0.0, 2.12, 6.67], [-1.2, 4.24, 7.11], [1.2, 4.24, 7.11], [4.79, 6.35, 7.82], [-0.0, 3.49, 9.21], [-0.0, 0.75, 9.21], [4.79, 6.35, 10.55], [1.2, 4.24, 11.3], [-1.2, 4.24, 11.3], [0.0, 2.12, 12.07], [4.78, 7.7, 13.32], [4.77, 4.87, 13.4], [0.15, 1.97, 14.91], [-1.25, 4.23, 15.4], [1.07, 4.19, 15.55], [4.71, 6.36, 15.62], [-0.61, 3.17, 17.54], [-0.1, 0.45, 17.61], [-1.23, 9.92, 29.25], [-2.31, 8.76, 26.98], [-1.23, 9.92, 24.57], [-2.31, 8.76, 22.18], [-1.19, 9.95, 19.75], [0.73, 1.83, 29.25], [-0.35, 0.68, 26.98], [0.74, 1.83, 24.57], [-0.34, 0.68, 22.18], [0.78, 1.84, 19.74], [-0.57, 7.22, 29.25], [-1.66, 6.07, 26.98], [-0.57, 7.22, 24.57], [-1.68, 6.07, 22.16], [-0.63, 7.21, 19.79], [-3.4, 7.61, 29.25], [2.69, 10.69, 26.98], [-3.4, 7.61, 24.57], [2.69, 10.68, 22.15], [-3.46, 7.56, 19.78], [5.74, 3.76, 29.25], [-0.14, 11.07, 26.98], [5.74, 3.76, 24.57], [-0.13, 11.07, 22.17], [5.72, 3.71, 19.82], [0.08, 4.53, 29.25], [-1.01, 3.37, 26.98], [0.08, 4.53, 24.57], [-1.0, 3.37, 22.17], [0.09, 4.54, 19.82], [-2.75, 4.91, 29.25], [3.35, 7.99, 26.98], [-2.75, 4.91, 24.57], [3.35, 8.0, 22.17], [-2.71, 4.92, 19.72], [1.61, 9.53, 29.25], [0.52, 8.38, 26.98], [1.61, 9.53, 24.57], [0.52, 8.38, 22.17], [1.64, 9.52, 19.69], [5.09, 6.45, 29.25], [4.0, 5.3, 26.98], [5.09, 6.45, 24.57], [4.02, 5.31, 22.2], [5.13, 6.46, 19.77], [2.26, 6.84, 29.25], [1.17, 5.68, 26.98], [2.26, 6.84, 24.57], [1.16, 5.68, 22.2], [2.24, 6.83, 19.84], [2.91, 4.14, 29.25], [1.82, 2.99, 26.98], [2.91, 4.14, 24.57], [1.82, 2.98, 22.19], [2.89, 4.14, 19.87]], "largest_force_eV_per_A": 0.017}, "notes_on_the_results": {"warnings": ["The joined cell has rearranged, moving an atom of Al in CuAl₂ by 2.3 Å, and another search could end elsewhere."]}, "run_times": ["structure search with the learned potential PET-MAD and D3 (127 atoms): 248 s on 16 vCPUs (AMD EPYC).", "r²SCAN+rVV10 relaxation of a slab in our DFT code, 5 runs (55 to 127 atoms): 36 to 187 s each on 16 vCPUs (AMD EPYC).", "r²SCAN+rVV10 single point of a slab in our DFT code, 5 runs (55 to 127 atoms): 47 to 220 s each on 16 vCPUs (AMD EPYC, Intel Xeon)."]}